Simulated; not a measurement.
{"formula": "Pb2NiUS5", "space_group": "Cmc2_1", "property": "orbital make-up of the electronic states", "method": {"name": "r²SCAN, with Löwdin's projections of the states", "program": "our DFT code", "known_error": "In our tests on 61 crystals, our DFT code and VASP agreed within 0.05 eV on a centre and 1 point on a share nine times in ten, but another choice of orbitals often changes a share by 10 to 60% of itself, and typically moves a centre by 0.1 eV, or by 0.3 for an early metal's d and 0.7 for a metal's p."}, "notes": ["Our DFT code projects the states on free atoms' orbitals, made orthogonal by Löwdin's method, and our own script averages over energy, so counts and shares are approximate.", "A shell's centre is the mean energy of the middle 80% of its filled states, over all its element's atoms, and its marks are the means around their 10% and 90% points. Its count includes its share of the bonds, so a formally empty shell has one too.", "Energies are from the Fermi level, and states are counted down to −12 eV, or −17 for Pb 6s, Pb 6p, U 6d and S 3p. A shell may have gaps between its marks, so its centre is a mean and needn't be a level. Weight in a distant band can pull a mark far out, and the centre too.", "In reality the 5f states of U are much changed by spin–orbit coupling and by correlation, which are left out, so their figures are only a rough guide.", "Densities of states are of both spins, and are converged to about 5%, except beside narrow peaks and in dips. Those at the Fermi level are averaged over about 0.1 eV, so beside a steep edge they take in its tail.", "The rest of the states lies in shells that aren't named, such as most elements' outer s, or in no orbital, as between the atoms. Most metals' empty p shells aren't projected on, so their neighbours' counts and shares take in part of that weight.", "The d shell of U is wide enough to take in part of the neighbours' states, so its weight in the filled states and at the Fermi level can be too high.", "These states are calculated without spin–orbit coupling, which would split Pb 6p.", "The remaining notes are on the crystal's structure and ground state.", "A partly filled 5f shell has several states in r²SCAN, and a calculation can end in one that is up to 0.1 eV per atom above the lowest, with another gap and another ranking of the magnetic orders.", "The ground state's moments on uranium are the spins alone, without the orbital moments that spin–orbit coupling brings. The real moments on uranium, and their order, may be quite different, or they may vanish.", "r²SCAN puts the filled 5f levels of uranium too high and the empty ones too low, which can close a gap, and then makes its magnetic order unreliable.", "Without a U, r²SCAN can turn an insulating sulfide or selenide with moments into a metal, as r²SCAN did GaV₄S₈ in our tests, though most such metals had no gap in HSE06 either.", "r²SCAN can give a metal moments that are too large, or that the real one lacks, and can choose the wrong order."], "caution": "The crystal's structure or ground state is in some doubt; see the notes after the results.", "values": {"filled_shells": {"Pb 6s": {"electrons_per_atom": 1.9, "centre_eV": -7.74, "lower_mark_eV": -9.8, "upper_mark_eV": -2.4}, "Pb 6p": {"electrons_per_atom": 1.4, "centre_eV": null, "lower_mark_eV": null, "upper_mark_eV": -1.8}, "Ni 3d": {"electrons_per_atom": 8.5, "centre_eV": -2.56, "lower_mark_eV": -4.5, "upper_mark_eV": -0.9}, "U 6d": {"electrons_per_atom": 2.5, "centre_eV": null, "lower_mark_eV": null, "upper_mark_eV": -2.0}, "U 5f": {"electrons_per_atom": 2.9, "centre_eV": -1.25, "lower_mark_eV": -3.1, "upper_mark_eV": -0.3}, "S 3p": {"electrons_per_atom": 4.6, "centre_eV": -3.15, "lower_mark_eV": -5.1, "upper_mark_eV": -1.5}}, "states_at_the_fermi_level_per_eV_per_atom": 0.39, "mean_states_per_eV_per_atom_in_ranges_from_the_fermi_level": {"−1.5 to 0 eV": 0.52, "−0.3 to 0 eV": 0.25, "0 to 0.3 eV": 0.29, "0 to 1.5 eV": 0.66}, "shares_at_the_fermi_level_percent": {"Ni 3d": 46, "U 5f": 30, "S 3p": 14, "U 6d": 3, "Pb 6p": 3, "the rest": 4}, "states_at_the_fermi_level_per_eV_per_atom_of_its_element": {"Pb 6s": 0.004, "Pb 6p": 0.048, "Ni 3d": 1.63, "U 6d": 0.11, "U 5f": 1.04, "S 3p": 0.099}}, "structure": {"cell": {"a": 4.031, "b": 17.033, "c": 12.351}, "sites": [["Pb", "4a", 0, 0.0986, 0], ["Pb", "4a", 0, 0.113, 0.3419], ["Ni", "4a", 0, 0.4377, 0.2239], ["U", "4a", 0, 0.1983, 0.6451], ["S", "4a", 0, 0.0419, 0.6424], ["S", "4a", 0, 0.2937, 0.0022], ["S", "4a", 0, 0.3103, 0.2861], ["S", "4a", 0, 0.3542, 0.6611], ["S", "4a", 0, 0.5013, 0.8871]], "relaxed_in": "r²SCAN", "starting_structure": "a calculated one from the Alexandria database"}, "ground_state": {"method": "r²SCAN", "program": "our DFT code", "energy_above_hull_meV_per_atom": 46, "magnetic_order": "ferrimagnetic", "kind_of_order_is_decided_in_this_method": false}, "notes_on_the_results": {"notes": ["Part of Pb 6p lies far down, among the s bands, which pull its lower mark down to −13.0 eV, and can pull its centre too, which comes out at −4.75 eV, so neither is given as a value.", "Part of U 6d lies far down, among the s bands, which pull its lower mark down to −13.2 eV, and can pull its centre too, which comes out at −5.33 eV, so neither is given as a value.", "Within 1.5 eV of the Fermi level the density of states, per eV and atom and averaged over about 0.1 eV, is highest (1.53) at +1.35 eV. Within 1.5 eV of the Fermi level it is lowest (0.16) at −0.25 eV.", "The remaining notes are on the crystal's structure and ground state.", "The magnetic order is undecided, since the lowest states are too close to rank with confidence."]}, "run_times": {"this_property": ["Our DFT code, r²SCAN single point with density of states (18 atoms, 243 k-points, 1,734-point k-mesh for the density of states, spin-polarised): 34 min on 16 vCPUs (Intel Xeon)."]}}